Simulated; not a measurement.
{"material": "amorphous SiO₂/largely crystalline HfO₂ with an oxide layer of In, at 3.6×10¹⁴ cations/cm²", "family": "thinner and thicker dipole layers between amorphous silica and largely crystalline hafnia", "design": {"dopant": "In", "codopant": null, "share": 50, "cations": 4}, "added_cations_1e14_per_cm2": {"In": 3.63}, "method": "Learned potentials made this structure. NEP89 quenched the two films, and PET-MAD relaxed them, and then, with every mass set to 25 u, melted the middle of the stack at 5000 K, held it at 3200 K for 4.5 ps, cooled it to 1400 K in 9 ps and then to 100 K, and relaxed it. r²SCAN at 500 eV (PAW, Γ point, dipole correction) then relaxed it for up to 12 steps, towards 0.12 eV/Å. Atoms tagged 0 stayed where the potentials put them, and those tagged 2 moved as one body. The undoped stacks' and crystalline oxides' values were calculated beforehand in the DFT code, with the same PAW files. A threshold shift is the vacuum step of a blank, which is the same stack with a layer of HfO₂, less this stack's. The blank's layer has as many cations as this one. What HSE06 adds to the blank is taken from a blank with eight. No cell was tested for whether bonds still join the silica to the hafnia.", "check_against_measurements": "At this dose the method failed its check. With La, Al and Y, mean shifts from the blank were 0.165 V off, where predicting no shift gives 0.166, though the three came out in the measured order. From the stack with no layer, which wasn't the check's zero, they were 0.05 V off. The measured values were interpolated or scaled from other doses, and the other elements and quantities are unchecked at this one. No measured shift was compared for In.", "limits": "There is no silicon channel, gate metal or fixed charge, and the layer was put at the interface by hand. The potentials have no explicit long-range electrostatics. PET-MAD's energies favour large dipoles more than r²SCAN's do, so it probably exaggerates differences between layers. The slab's free faces can set its gap. The melt's height is fixed by an assumed volume for each oxide, which the added thickness mostly repeats.", "note": "This is one small glass. Its step scatters from glass to glass by 0.6 to 1.2 V, depending on the layer, so only the mean of many is a prediction. A state's shares are as the DFT code divides it among the atoms, and another division would give other shares.", "zero_of_the_shifts": "The blank only adds HfO₂ to HfO₂, which should shift nothing, yet its vacuum step lies 0.21 ± 0.05 V from that of the stack with no layer, for an unknown cause. So the zero of these shifts is unsure by about that much, and those from the blank were mostly more negative than the measured ones. This layer's mean shift is negative from the blank and positive from the stack with no layer, so the calculation doesn't show which way it moves a threshold.", "threshold_shift_of_all_cells_V": {"mean": -0.152, "standard_error": 0.062, "cells": 127, "mean_from_the_stack_with_no_layer": 0.06}, "r2SCAN": {"vacuum_step_hafnia_less_silica_eV": -0.982, "slab_gap_eV": 3.508, "highest_filled_state_shares": {"Si": 0.0, "O": 0.95, "Hf": 0.04, "In": 0.0}, "lowest_empty_state_shares": {"Si": 0.07, "O": 0.55, "Hf": 0.02, "In": 0.36}, "threshold_shift_V": 0.316, "largest_force_left_eV_per_angstrom": 0.075, "dopants": {"In": {"effective_coordination_number": 4.61, "oxygen_bond_angstrom": 2.086, "share_of_its_oxygens_on_Si": 0.59, "share_of_its_oxygens_on_Hf": 0.47}}, "Si_O_Si_bridges": 41, "oxygens_on_one_Si": 14, "O_O_bonds": 0}, "structure_from_the_learned_potentials": {"cell_angstrom": [10.5, 10.5, 28.0], "elements": "Si O Si O O O O O O Si O O Si O O O Si O O O Si O O O Si O O O O O Si O Si Si Si Si Si Si O O O O O Si Si O O O Si O O Si O Si Si O O Si O Si O O O O Si O O O O O Si O O O O Hf O O O O Hf O O Hf O Hf Hf O O O O O Hf O Hf O Hf O Hf Hf Hf O Hf O Hf O Hf O Hf O O Hf O O Hf O Hf O O O O O O Hf Hf Hf Hf O O O O Hf O O O O O O O O O Hf O O In O O In O O O In In O", "tags": "1101011001111011100000001111101011110001110010010010100110011011100100011222211212221212111121121112121222112221121122111211122112222222111122121111111111", "positions_angstrom": [[9.48, 5.648, 15.486], [8.594, 0.828, 12.727], [9.562, 9.841, 6.632], [6.007, 6.57, 17.05], [8.583, 8.67, 6.024], [10.262, 2.509, 11.773], [2.282, 1.698, 12.195], [3.155, 3.699, 8.187], [9.185, 4.072, 5.927], [5.62, 6.279, 11.946], [0.759, 8.704, 9.553], [1.854, 9.626, 12.888], [7.033, 8.129, 9.988], [2.905, 9.26, 7.92], [2.427, 0.009, 10.303], [6.041, 3.32, 10.089], [2.287, 9.15, 9.415], [1.441, 1.63, 7.623], [7.373, 2.01, 6.106], [2.531, 6.176, 7.637], [7.741, 3.559, 6.558], [5.068, 5.57, 7.917], [2.299, 7.861, 5.696], [6.284, 1.317, 8.378], [2.704, 0.192, 11.879], [1.486, 3.042, 9.993], [6.356, 9.553, 10.683], [5.533, 4.647, 12.165], [5.796, 1.64, 11.939], [8.574, 0.166, 7.649], [5.788, 10.49, 11.947], [7.752, 3.458, 8.214], [0.583, 9.468, 14.001], [7.085, 2.434, 9.249], [6.22, 3.244, 11.697], [8.729, 2.07, 11.728], [7.122, 0.737, 7.122], [2.515, 6.272, 6.019], [0.587, 4.054, 7.642], [4.196, 10.161, 12.17], [7.772, 3.33, 12.156], [3.286, 5.472, 10.047], [2.121, 0.061, 5.718], [1.067, 1.28, 6.054], [1.801, 4.658, 14.182], [4.037, 5.784, 5.542], [10.129, 0.573, 5.719], [3.277, 8.061, 10.075], [3.575, 5.255, 8.471], [0.416, 9.106, 7.144], [6.099, 6.846, 10.464], [7.108, 8.424, 6.723], [9.022, 1.354, 16.739], [5.492, 5.781, 6.356], [1.964, 9.177, 6.593], [8.379, 7.934, 10.882], [2.585, 1.46, 16.943], [1.657, 3.068, 8.359], [7.347, 8.009, 8.282], [1.306, 2.886, 11.611], [1.53, 6.888, 11.743], [6.373, 9.893, 6.563], [4.05, 6.815, 12.119], [1.591, 4.12, 12.625], [2.92, 6.76, 10.939], [0.985, 2.749, 5.345], [1.237, 5.369, 5.471], [8.213, 1.738, 10.202], [6.233, 7.219, 6.09], [6.572, 4.59, 6.03], [0.334, 4.105, 6.042], [4.247, 8.643, 15.145], [5.667, 9.159, 17.267], [2.371, 8.11, 20.835], [0.608, 3.177, 22.65], [4.12, 6.997, 21.122], [5.865, 5.59, 20.636], [0.489, 4.342, 18.455], [4.174, 1.019, 19.002], [7.624, 0.37, 22.587], [7.485, 7.998, 17.272], [4.116, 3.181, 22.648], [0.614, 0.368, 22.593], [4.113, 1.746, 21.123], [0.624, 6.902, 18.976], [0.62, 6.994, 21.128], [3.879, 2.671, 16.174], [7.611, 3.18, 22.646], [7.892, 6.93, 18.914], [7.741, 9.364, 15.443], [2.671, 9.006, 17.794], [6.312, 7.054, 13.122], [9.362, 4.329, 22.223], [0.068, 0.317, 14.635], [5.596, 5.056, 18.36], [2.358, 0.333, 20.638], [9.394, 0.502, 18.49], [4.131, 6.555, 18.993], [8.602, 0.726, 14.753], [2.362, 4.329, 22.223], [0.964, 7.947, 17.23], [5.863, 2.861, 20.828], [9.29, 5.36, 18.488], [4.112, 5.62, 22.589], [0.61, 1.743, 21.121], [4.126, 8.429, 22.65], [7.516, 2.858, 16.847], [7.613, 2.381, 14.912], [5.865, 4.33, 22.217], [7.619, 8.429, 22.648], [5.87, 8.113, 20.826], [5.49, 10.233, 15.268], [9.91, 8.72, 13.102], [9.363, 5.589, 20.642], [2.227, 5.26, 18.573], [4.406, 1.255, 14.846], [9.373, 9.582, 22.219], [9.373, 8.111, 20.835], [3.747, 4.041, 18.153], [8.511, 6.429, 14.53], [8.864, 4.49, 16.468], [0.624, 8.426, 22.656], [7.559, 1.618, 18.945], [2.247, 0.369, 18.461], [6.03, 0.254, 18.55], [7.615, 1.745, 21.117], [5.872, 9.579, 22.218], [7.514, 4.286, 18.567], [6.111, 1.137, 16.772], [5.867, 0.337, 20.636], [7.611, 5.622, 22.595], [7.619, 6.996, 21.122], [4.116, 0.37, 22.592], [2.361, 2.857, 20.838], [9.368, 0.336, 20.632], [2.356, 5.585, 20.64], [2.348, 6.463, 16.952], [2.825, 5.862, 14.259], [0.599, 1.473, 19.057], [6.425, 9.978, 13.387], [0.614, 5.618, 22.6], [2.371, 9.579, 22.224], [1.2, 8.417, 15.082], [9.362, 2.864, 20.83], [2.971, 7.761, 13.82], [7.85, 9.574, 18.444], [0.235, 9.685, 17.857], [7.905, 8.137, 13.564], [9.627, 6.813, 16.788], [2.508, 3.537, 15.11], [5.693, 3.748, 16.706], [10.37, 7.994, 11.165], [4.137, 7.661, 17.11], [0.34, 5.125, 14.801]]}, "structure_after_r2SCAN": {"cell_angstrom": [10.5, 10.5, 28.0], "elements": "Si O Si O O O O O O Si O O Si O O O Si O O O Si O O O Si O O O O O Si O Si Si Si Si Si Si O O O O O Si Si O O O Si O O Si O Si Si O O Si O Si O O O O Si O O O O O Si O O O O Hf O O O O Hf O O Hf O Hf Hf O O O O O Hf O Hf O Hf O Hf Hf Hf O Hf O Hf O Hf O Hf O O Hf O O Hf O Hf O O O O O O Hf Hf Hf Hf O O O O Hf O O O O O O O O O Hf O O In O O In O O O In In O", "tags": "1101011001111011100000001111101011110001110010010010100110011011100100011222211212221212111121121112121222112221121122111211122112222222111122121111111111", "positions_angstrom": [[9.624, 5.207, 15.246], [8.728, 0.673, 12.462], [9.562, 9.841, 6.632], [6.078, 6.148, 16.816], [8.583, 8.67, 6.024], [10.334, 2.549, 11.79], [2.324, 1.582, 12.196], [3.155, 3.699, 8.187], [9.185, 4.072, 5.927], [5.667, 6.204, 11.943], [0.809, 8.899, 9.61], [1.95, 9.51, 12.816], [7.077, 8.057, 9.982], [2.905, 9.26, 7.92], [2.702, -0.005, 10.299], [6.075, 3.29, 10.109], [2.369, 9.179, 9.431], [1.441, 1.63, 7.623], [7.373, 2.01, 6.106], [2.531, 6.176, 7.637], [7.741, 3.559, 6.558], [5.068, 5.57, 7.917], [2.299, 7.861, 5.696], [6.284, 1.317, 8.378], [2.857, 0.106, 11.902], [1.518, 2.968, 9.976], [6.466, 9.489, 10.676], [5.602, 4.58, 12.195], [5.876, 1.577, 11.917], [8.574, 0.166, 7.649], [5.925, 10.432, 11.947], [7.752, 3.458, 8.214], [0.66, 9.32, 13.889], [7.105, 2.425, 9.24], [6.293, 3.183, 11.71], [8.831, 2.036, 11.643], [7.122, 0.737, 7.122], [2.515, 6.272, 6.019], [0.587, 4.054, 7.642], [4.348, 10.058, 12.208], [7.85, 3.253, 12.134], [3.307, 5.402, 10.045], [2.121, 0.061, 5.718], [1.067, 1.28, 6.054], [2.059, 4.408, 14.13], [4.037, 5.784, 5.542], [10.129, 0.573, 5.719], [3.283, 7.984, 10.011], [3.575, 5.255, 8.471], [0.416, 9.106, 7.144], [6.138, 6.778, 10.461], [7.108, 8.424, 6.723], [8.973, 0.874, 16.501], [5.492, 5.781, 6.356], [1.964, 9.177, 6.593], [8.441, 7.756, 10.819], [2.592, 1.051, 16.735], [1.657, 3.068, 8.359], [7.347, 8.009, 8.282], [1.4, 2.796, 11.592], [1.584, 6.831, 11.717], [6.373, 9.893, 6.563], [4.106, 6.756, 12.066], [1.817, 4.032, 12.54], [2.972, 6.704, 10.905], [0.985, 2.749, 5.345], [1.237, 5.369, 5.471], [8.309, 1.771, 10.11], [6.233, 7.219, 6.09], [6.572, 4.59, 6.03], [0.334, 4.105, 6.042], [4.244, 8.317, 15.008], [5.711, 8.732, 17.099], [2.438, 7.613, 20.603], [0.675, 2.679, 22.418], [4.186, 6.499, 20.89], [5.932, 5.093, 20.404], [0.562, 3.895, 18.198], [4.233, 0.596, 18.76], [7.691, -0.128, 22.355], [7.538, 7.594, 17.087], [4.182, 2.683, 22.417], [0.681, -0.13, 22.361], [4.18, 1.248, 20.892], [0.635, 6.436, 18.736], [0.686, 6.496, 20.897], [3.986, 2.23, 16.063], [7.678, 2.682, 22.414], [7.941, 6.457, 18.7], [7.863, 8.828, 15.298], [2.708, 8.555, 17.594], [6.333, 7.008, 13.126], [9.429, 3.832, 21.992], [0.073, 0.139, 14.496], [5.699, 4.639, 18.147], [2.425, -0.164, 20.407], [9.444, 0.071, 18.25], [4.207, 6.108, 18.763], [8.556, 0.356, 14.45], [2.428, 3.831, 21.992], [1.001, 7.52, 17.03], [5.93, 2.364, 20.597], [9.374, 4.93, 18.253], [4.179, 5.123, 22.358], [0.676, 1.246, 20.89], [4.193, 7.931, 22.418], [7.608, 2.456, 16.626], [7.658, 2.034, 14.676], [5.932, 3.833, 21.986], [7.686, 7.932, 22.416], [5.937, 7.616, 20.595], [5.503, 9.855, 15.108], [9.988, 8.571, 12.989], [9.43, 5.092, 20.411], [2.297, 4.8, 18.342], [4.398, 0.842, 14.678], [9.44, 9.084, 21.988], [9.44, 7.614, 20.603], [3.838, 3.597, 17.979], [8.804, 5.815, 14.045], [8.97, 4.063, 16.211], [0.691, 7.929, 22.424], [7.62, 1.176, 18.734], [2.298, -0.07, 18.234], [6.097, -0.172, 18.337], [7.682, 1.248, 20.886], [5.939, 9.081, 21.987], [7.618, 3.843, 18.327], [6.141, 0.738, 16.559], [5.934, -0.161, 20.404], [7.678, 5.124, 22.364], [7.686, 6.499, 20.891], [4.183, -0.128, 22.36], [2.428, 2.36, 20.606], [9.435, -0.161, 20.4], [2.423, 5.088, 20.408], [2.394, 6.045, 16.76], [3.082, 5.615, 14.226], [0.649, 1.016, 18.825], [6.639, 9.958, 13.37], [0.68, 5.121, 22.369], [2.438, 9.082, 21.992], [1.215, 8.186, 14.928], [9.429, 2.366, 20.598], [2.899, 7.508, 13.72], [7.899, 9.141, 18.267], [0.264, 9.244, 17.618], [8.153, 7.655, 13.512], [9.621, 6.424, 16.495], [2.754, 3.223, 14.965], [5.783, 3.336, 16.517], [10.422, 7.906, 11.049], [4.192, 7.215, 16.879], [0.611, 4.789, 14.801]]}, "run_times": ["melt and quench of 2 cells with the learned potential PET-MAD, 64 runs (154 atoms): 1,990 to 5,156 s each on 4 vCPUs (AMD EPYC, Intel Xeon).", "r²SCAN relaxation, 127 runs (154 atoms): 94 to 569 s each on 16 vCPUs (AMD EPYC, Intel Xeon).", "HSE06 single point, 4 runs (154 atoms): 332 to 412 s each on 16 vCPUs (AMD EPYC)."]}